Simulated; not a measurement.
{"formula": "La2MgCrO6", "space_group": "C2/m", "property": "effective masses", "method": {"name": "r²SCAN+U without spin–orbit coupling or phonons, as the bare bands' conductivity masses, averaged over each edge's carriers at 300 K", "program": "The DFT code and BoltzTraP2 26.3.1"}, "notes": ["A carrier's mass is the harmonic mean over directions.", "The distance to the next band is the least at one k-point, among the states within 0.1 eV of the edge.", "The moments are held in their order, which a real crystal may have lost at 300 K. Another order, even of nearly the same energy, can halve or double a heavy mass.", "Values are capped at 50 mₑ. A heavier mass is only rough, and the interpolation's noise can make it far too light.", "These masses can depend strongly on the U, and with the same U two codes differed by a quarter in one of our tests. Real carriers in such a crystal may hop as small polarons, which are left out.", "The remaining notes are on the crystal's structure and ground state.", "r²SCAN+U can choose the wrong magnetic order, or give one to a crystal that really has none."], "caution": "Some of these results are doubtful; see the notes after them.", "structure": {"cell": {"a": 9.568, "b": 5.434, "c": 5.515, "beta": 124.71}, "sites": [["La", "4i", 0.2502, 0, 0.7461], ["Mg", "2a", 0, 0, 0], ["Cr", "2d", 0, 0.5, 0.5], ["O", "4i", 0.2559, 0, 0.1812], ["O", "8j", 0.0397, 0.2575, 0.301]], "relaxed_in": "r²SCAN+U (U = 1 eV on Cr)", "starting_structure": "a calculated one from the Alexandria database"}, "values": {"electron_mass_mₑ": 2.4, "electron_masses_by_direction_mₑ": {"along b": 1.1, "along c": 2.8, "normal to the bc plane": "over 50"}, "electron_density_of_states_mass_mₑ": 4.2, "effective_density_of_conduction_states_at_300_K_per_cm3": 2.1e+20, "distance_to_the_next_conduction_band_of_its_spin_eV": 1.42, "hole_mass_mₑ": 3.7, "hole_masses_by_direction_mₑ": {"along b": 2.2, "at 5° from c": 4.2, "at 5° from the normal to the bc plane": 8.8}, "hole_density_of_states_mass_mₑ": 3.3, "effective_density_of_valence_states_at_300_K_per_cm3": 1.5e+20, "distance_to_the_next_valence_band_of_its_spin_eV": 0.04}, "ground_state": {"method": "r²SCAN+U", "program": "dft", "energy_above_hull_meV_per_atom": 0, "magnetic_order": "antiferromagnetic"}, "notes_on_the_results": {"notes": ["Electrons: 1.12 mₑ along b, 2.83 along c and 3800 normal to the bc plane, with a harmonic mean of 2.41. Their density-of-states mass, with all bands and valleys, is 4.19 mₑ. At the edge's own wavevector, the next band of its spin lies 1.44 eV higher. Among the states within 0.1 eV of the edge, that vertical distance falls to about 1.42 eV.", "The gap of these bands, 0.74 eV, is well under HSE06's, 2.35, but HSE06 can overstate the gaps of such compounds, so either may be the nearer.", "The magnetic cell is twice as large as the crystal's primitive cell. That folds the bands, so the next band can be the same one, brought from another wavevector.", "The remaining notes are on the crystal's structure and ground state.", "In our tests on oxides of tetravalent or pentavalent Cr, so narrow a gap in r²SCAN with a U was typically a quarter of HSE06's. So it may be several times too narrow, though the only one that we could set against measurement was too wide."], "on_the_method": {"known_error": "We have no test on magnets or on bands as narrow as its holes', whose masses depend strongly on the functional and the U, and whose real carriers often hop as small polarons."}}, "run_times": {"this_property": ["r²SCAN+U single point with band energies, 6 runs (20 atoms, 192 k-points, spin-polarised): from 20 s (bands at 1 k-point) to 68 s (bands at 320 k-points) on 16 vCPUs (AMD EPYC), summing to 4.9 min.", "BoltzTraP2, band interpolation and Boltzmann transport (20 atoms, 6 bands, 545 irreducible k-points): 8 s on 4 vCPUs (AMD EPYC).", "Together these used 79 vCPU-minutes."]}}